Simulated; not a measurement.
{"material": "Cr(110) on NiGe(011) (MnP structure)", "family": "metal films on silicides and a germanide", "design": {"metal": "Cr(110)", "substrate": "NiGe(011)"}, "interface": "Cr(110) on NiGe(011) (MnP structure)", "metal_structure": "bcc", "model": "A clean film on a clean face, at 0 K. It is strained to a common cell with at least six of its atoms to a layer, and never to a smaller one or a multiple of that, even where the two lattices match, so it usually meets the face at many different sites. The work of adhesion is the work to part them, or twice the metal's surface energy if that is less. The contact angle follows from it by the Young–Dupré equation.", "method": "r²SCAN+rVV10 with PAW at 450 eV, in our DFT code. The learned potential PET-MAD searched for the face's reconstruction and the film's placing, and DFT relaxed the lowest that it found, with the ceramic's lower half held and the film's outer layers rigid. There is no dipole correction. Each material's crystal and surface energy, and an insulator's band edges, were calculated once beforehand, and aren't among this design's timed runs.", "check_against_measurements": {"summary": "No measurement of wetting was found for these crystals, so the values are unchecked. On insulating oxides and halides, the same method's changes were 0.73 J/m² off, against 0.84 for predicting none.", "properties": {}}, "warnings": ["This method makes chromium far too magnetic, with 2.4 to 2.8 μB inside test films and a lattice constant of 2.945 Å in our DFT code, and 2.7 μB and 2.950 Å for the crystal in VASP, against a measured 0.62 μB and 2.884 Å (as quoted by Harris-Lee et al. 2021, arXiv:2103.02532). Held nonmagnetic, in cells of other strains, its surface energy was a quarter higher, and its work to part about 0.1 J/m² higher on three oxides and 1.0 higher on one nitride. So its values needn't be real chromium's.", "The pair was screened for reactions by a potential with no spin, which can miss this metal's."], "work_of_adhesion_J_per_m2": 3.3, "work_to_part_J_per_m2": 3.3, "work_to_part_before_sides_relax_J_per_m2": 3.6, "work_to_part_by_PET_MAD_J_per_m2": 3.18, "contact_angle_degrees": 87, "metal_surface_energy_J_per_m2": 3.13, "ceramic_surface_energy_mean_of_both_faces_J_per_m2": 1.6, "first_layer_above_highest_ceramic_atom_angstrom": 1.91, "first_layer_to_nearest_ceramic_atom": {"Cr–Ge": {"least_angstrom": 2.44, "mean_angstrom": 2.61}, "Cr–Ni": {"least_angstrom": 2.71, "mean_angstrom": 2.85}}, "in_the_top_angstrom_of_a_cell_of_the_bare_face": "2 Ge and 2 Ni", "area_angstrom2": 35.6, "film_principal_strains": [0.0392, -0.0679], "angle_as_laid_between_film_shortest_in_plane_bond_and_face_shortest_repeat_degrees": 0.0, "k_mesh": [5, 4, 1], "crystals": ["NiGe is indexed in Pnma, with a = 5.301 Å, b = 3.433 Å, c = 5.782 Å, as DFT relaxed it. It started from the Crystallography Open Database's entry 9008935, which PET-MAD relaxed first."], "structure_relaxed_by_PET_MAD": {"cell_angstrom": [[5.301, 0.0, 0.0], [0.0, 6.724, 0.0], [0.0, 0.0, 26.423]], "elements": ["Ge", "Ge", "Ni", "Ni", "Ni", "Ni", "Ge", "Ge", "Ge", "Ge", "Ni", "Ni", "Ni", "Ni", "Ge", "Ge", "Ge", "Ge", "Ni", "Ni", "Ni", "Ni", "Ge", "Ge", "Cr", "Cr", "Cr", "Cr", "Cr", "Cr", "Cr", "Cr", "Cr", "Cr", "Cr", "Cr", "Cr", "Cr", "Cr", "Cr", "Cr", "Cr", "Cr", "Cr", "Cr", "Cr", "Cr", "Cr"], "positions_angstrom": [[4.358, 6.198, 5.501], [3.594, 2.836, 5.5], [5.272, 1.479, 6.398], [2.68, 4.841, 6.398], [5.226, 4.187, 6.594], [2.724, 0.824, 6.593], [1.0, 6.178, 7.316], [1.65, 2.815, 7.316], [4.265, 1.02, 8.42], [3.685, 4.382, 8.421], [0.029, 2.991, 9.187], [2.622, 6.353, 9.187], [5.297, 5.806, 9.53], [2.654, 2.452, 9.51], [1.048, 1.044, 10.376], [1.617, 4.404, 10.416], [4.248, 2.77, 11.314], [3.672, 6.126, 11.323], [-0.001, 4.734, 12.245], [2.637, 1.413, 12.257], [-0.077, 0.731, 12.474], [2.769, 4.139, 12.565], [0.899, 2.766, 13.078], [1.736, 6.162, 13.114], [6.479, 7.808, 14.941], [8.314, 5.511, 15.042], [9.906, 10.081, 14.884], [9.09, 7.75, 14.867], [5.48, 5.556, 14.965], [7.454, 10.03, 15.064], [8.256, 8.895, 16.88], [10.017, 6.671, 16.872], [6.458, 11.142, 16.856], [7.358, 6.66, 16.872], [9.145, 11.139, 16.924], [5.574, 8.9, 16.843], [6.474, 7.78, 18.84], [8.241, 5.538, 18.84], [10.008, 10.021, 18.84], [9.124, 7.78, 18.84], [5.591, 5.538, 18.84], [7.358, 10.021, 18.84], [8.241, 8.9, 20.922], [10.008, 6.659, 20.922], [6.474, 11.142, 20.922], [7.358, 6.659, 20.923], [9.124, 11.142, 20.923], [5.591, 8.9, 20.923]]}, "structure_relaxed_by_DFT": {"cell_angstrom": [[5.301, 0.0, 0.0], [0.0, 6.724, 0.0], [0.0, 0.0, 26.423]], "elements": ["Ge", "Ge", "Ni", "Ni", "Ni", "Ni", "Ge", "Ge", "Ge", "Ge", "Ni", "Ni", "Ni", "Ni", "Ge", "Ge", "Ge", "Ge", "Ni", "Ni", "Ni", "Ni", "Ge", "Ge", "Cr", "Cr", "Cr", "Cr", "Cr", "Cr", "Cr", "Cr", "Cr", "Cr", "Cr", "Cr", "Cr", "Cr", "Cr", "Cr", "Cr", "Cr", "Cr", "Cr", "Cr", "Cr", "Cr", "Cr"], "positions_angstrom": [[4.358, 6.198, 5.501], [3.594, 2.836, 5.5], [5.272, 1.479, 6.398], [2.68, 4.841, 6.398], [5.226, 4.187, 6.594], [2.724, 0.824, 6.593], [1.0, 6.178, 7.316], [1.65, 2.815, 7.316], [4.265, 1.02, 8.42], [3.685, 4.382, 8.421], [0.029, 2.991, 9.187], [2.622, 6.353, 9.187], [5.295, 5.793, 9.512], [2.658, 2.435, 9.494], [1.035, 1.034, 10.344], [1.63, 4.395, 10.379], [4.257, 2.728, 11.309], [3.667, 6.072, 11.318], [-0.002, 4.693, 12.226], [2.656, 1.361, 12.233], [-0.085, 0.683, 12.448], [2.76, 4.082, 12.547], [0.918, 2.706, 12.993], [1.72, 6.117, 13.034], [6.465, 7.778, 14.921], [8.301, 5.504, 15.039], [9.935, 10.03, 14.891], [9.1, 7.75, 14.813], [5.554, 5.507, 14.969], [7.374, 10.035, 15.057], [8.234, 8.88, 17.037], [10.007, 6.654, 17.039], [6.455, 11.126, 17.061], [7.348, 6.65, 17.042], [9.128, 11.125, 17.071], [5.571, 8.883, 17.027], [6.465, 7.766, 19.147], [8.232, 5.525, 19.147], [9.999, 10.008, 19.147], [9.115, 7.766, 19.147], [5.581, 5.525, 19.147], [7.348, 10.008, 19.147], [8.232, 8.887, 21.23], [9.999, 6.646, 21.23], [6.465, 11.128, 21.23], [7.348, 6.646, 21.23], [9.115, 11.128, 21.23], [5.581, 8.887, 21.23]]}, "notes_on_the_results": {"warnings": ["The ceramic itself would cleave for less than the work of adhesion, at 3.20 J/m²."]}, "run_times": ["search of a film's placings with PET-MAD (48 atoms): 31 s on 16 vCPUs (Intel Xeon).", "r²SCAN+rVV10 relaxation of a slab in our DFT code, 6 runs (24 to 48 atoms): 41 to 541 s each on 16 vCPUs (AMD EPYC, Intel Xeon)."]}